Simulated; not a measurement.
{"formula": "C4H8MgN2O8S", "space_group": "P-1", "property": "relaxed structure and formation energy", "method": {"name": "r²SCAN+rVV10", "program": "dft", "known_error": "On molecular and organic crystals with hydrogen in our tests, none with a Hubbard U, it put 14 formation energies 0.1 eV per atom below their measured enthalpies, and made volumes 5% too small, on average. Its competing phases and elements may have used any of our builds. Put on one zero, their energies agreed within 0.13 meV per atom in nine of ten, but about one magnetic run in fifty ended in another state."}, "notes": ["The hull is built from a list of measured and predicted phases of these elements, in the same method. Most of those were relaxed by a learned potential and then loosely by DFT, which in a few left the potential's cell as it was.", "The formation energy leaves out zero-point energy, which matters with so much hydrogen.", "The cohesive energy is relative to free atoms, and not to free molecules.", "An organic compound can lie far above the hull and still keep, since its bonds change only over high barriers.", "The groups are judged by their atoms' distances, and leave out bonds to metals.", "A label such as N1 counts that element's sites, in the structure's order.", "The formation energy is relative to N₂ molecules, H₂ molecules, hcp Mg, graphite, O₂ molecules and orthorhombic S₈.", "Our list of phases has no other structure of this formula, so none was compared.", "In a crystal of molecules, the gap in r²SCAN+rVV10 was typically 35 to 45% narrower than by G₀W₀ in our tests."], "structure": {"cell": {"a": 7.834, "b": 7.904, "c": 9.151, "alpha": 104.35, "beta": 90.48, "gamma": 117.18}, "sites": [["N", "2i", -0.0034, 0.2382, 0.4971], ["N", "2i", 0.3084, 0.7491, 0.4663], ["H", "2i", 0.0126, 0.199, 0.1004], ["H", "2i", 0.1954, 0.413, 0.1492], ["H", "2i", 0.2498, 0.2644, 0.4638], ["H", "2i", 0.2478, 0.1098, 0.879], ["H", "2i", 0.38, 0.4912, 0.784], ["H", "2i", 0.3781, 0.0178, 0.9031], ["H", "2i", 0.3991, 0.6357, 0.9416], ["H", "2i", 0.4515, 0.2622, 0.4754], ["Mg", "2i", 0.3014, 0.1445, 0.1767], ["C", "2i", 0.0596, 0.7846, 0.3699], ["C", "2i", 0.0533, 0.18, 0.7407], ["C", "2i", 0.2357, 0.7769, 0.3486], ["C", "2i", 0.3361, 0.7935, 0.2084], ["O", "2i", 0.0405, 0.8996, 0.1625], ["O", "2i", 0.1337, 0.2824, 0.1693], ["O", "2i", 0.2282, 0.2292, 0.7318], ["O", "2i", 0.2685, 0.0348, 0.9419], ["O", "2i", 0.325, 0.6387, 0.1222], ["O", "2i", 0.3528, 0.2583, 0.4076], ["O", "2i", 0.4262, 0.9642, 0.1896], ["O", "2i", 0.4364, 0.6319, 0.839], ["S", "2i", 0.1639, 0.7382, 0.5962]], "relaxed_in": "r²SCAN+rVV10", "before_relaxation": {"source": "a calculated one from the Materials Cloud three-dimensional crystals database, as copied in the data set Massive Atomic Diversity", "space_group": "P-1", "cell": {"a": 7.887, "b": 7.998, "c": 9.053, "alpha": 101.82, "beta": 90.75, "gamma": 117.35}, "sites": [["N", "2i", 0.0104, 0.2478, 0.4985], ["N", "2i", 0.2959, 0.7425, 0.4762], ["H", "2i", 0.0267, 0.1982, 0.0826], ["H", "2i", 0.1994, 0.4133, 0.1498], ["H", "2i", 0.2533, 0.2573, 0.4618], ["H", "2i", 0.2598, 0.1269, 0.8768], ["H", "2i", 0.3708, 0.4978, 0.7946], ["H", "2i", 0.388, 0.0285, 0.8983], ["H", "2i", 0.3912, 0.6422, 0.9508], ["H", "2i", 0.4597, 0.2544, 0.4687], ["Mg", "2i", 0.3077, 0.1427, 0.172], ["C", "2i", 0.0516, 0.775, 0.3677], ["C", "2i", 0.0543, 0.1911, 0.7508], ["C", "2i", 0.2281, 0.7691, 0.353], ["C", "2i", 0.3314, 0.7883, 0.2133], ["O", "2i", 0.0463, 0.8961, 0.1552], ["O", "2i", 0.1373, 0.2767, 0.1624], ["O", "2i", 0.2326, 0.2495, 0.7512], ["O", "2i", 0.2779, 0.0448, 0.9394], ["O", "2i", 0.3169, 0.6366, 0.1275], ["O", "2i", 0.3506, 0.2392, 0.4026], ["O", "2i", 0.4269, 0.9578, 0.1929], ["O", "2i", 0.4277, 0.638, 0.8451], ["S", "2i", 0.1462, 0.7303, 0.6032]]}}, "values": {"formation_energy_eV_per_atom": -1.0, "energy_above_hull_meV_per_atom": 133, "cohesive_energy_eV_per_atom": 4.62, "band_gap_eV": 3.58, "gap_is_direct": false, "least_direct_gap_eV": 3.6, "density_g_per_cm3": 1.84, "volume_Å3_per_atom": 10.07, "magnetic_order": "none", "covalent_groups_of_non_metals_per_formula_unit": {"C4N2O4S": 1, "H2O": 4}, "dimensions_of_bonding": 0, "is_polar": false, "nearest_neighbours_Å": {"H–O": 0.97, "C–O": 1.25, "N–C": 1.32, "N–S": 1.62, "Mg–O": 2.04}, "neighbours": {"N1 and N2": "1 C at 1.32 Å and 1 S at 1.62 to 1.64 Å (C–N–S 108°)", "H1": "1 O at 0.97 Å, facing 1 O at 2.08 Å (O–H···O 148°)", "H2 and H6": "1 O at 0.98 to 0.99 Å, facing 1 O at 1.69 to 1.72 Å (O–H···O 164 to 174°)", "H3 and H8": "1 O at 0.97 Å, facing 1 N at 1.93 to 2.00 Å (O–H···N 157 to 158°)", "H4, H5 and H7": "1 O at 0.98 Å, facing 1 O at 1.75 to 1.87 Å (O–H···O 161 to 178°)", "Mg": "6 O at 2.04 to 2.09 Å [MgO₆ octahedron, angles 84 to 99°]", "C1 and C3": "1 N at 1.32 Å and 2 C at 1.42 to 1.51 Å", "C2 and C4": "2 O at 1.25 to 1.26 Å (125° apart) and 1 C at 1.49 to 1.51 Å", "O1 and O7": "1 C at 1.26 Å and 1 Mg at 2.05 to 2.09 Å", "O2, O4, O6 and O8": "2 H at 0.97 to 0.99 Å (103 to 110° apart) and 1 Mg at 2.04 to 2.07 Å", "O3 and O5": "1 C at 1.25 Å", "S": "2 N at 1.62 and 1.64 Å (98° apart)"}, "lowest_mixture_of_other_formulas": [{"formula": "NH4HCO3", "space_group": "Pccn", "share_of_atoms": 0.625, "formation_energy_eV_per_atom": -0.965, "structure_is_from": "the Materials Project"}, {"formula": "MgCO3", "space_group": "R-3c", "share_of_atoms": 0.208, "formation_energy_eV_per_atom": -2.26, "structure_is_from": "the Materials Project"}, {"formula": "C3H3O3N3", "space_group": "C2/c", "share_of_atoms": 0.083, "formation_energy_eV_per_atom": -0.711, "structure_is_from": "the Materials Project"}, {"formula": "C", "share_of_atoms": 0.042}, {"formula": "S", "share_of_atoms": 0.042}], "energy_above_that_mixture_meV_per_atom": 133}, "notes_on_the_results": {"notes": ["DFT reaches this structure both by itself and after a learned potential has taken the relaxation's first steps. No distortion of lower symmetry was looked for, except any that an order of spins or orbitals brings, so the crystal may be unstable against one.", "The strongest bonds, judged by their lengths, form separate MgC₄O₈N₂H₈S groups, and the shortest contact between those is H–O at 1.69 Å. Between atoms other than H it is O–O at 2.67 Å.", "No moments survive from a start with parallel spins.", "The band gap is indirect, from Γ to the zone-boundary point k = (0.5, 0, −0.5). The least direct gap lies at Γ. Here k is in the reciprocal axes of the conventional cell."]}, "run_times": {"relaxation_and_ground_state": ["The learned potential PET-MAD, first guess at the structure, which DFT may not use (48 atoms): 92 s on 4 vCPUs (AMD EPYC).", "r²SCAN+rVV10 single point, 2 runs (48 atoms, 3×3×3 k-mesh, spin-polarised): 17 to 24 s each on 16 vCPUs.", "r²SCAN+rVV10 relaxation, 3 runs (48 atoms): from 11 s (80 k-points, 2 steps) to 33 s (3×3×3 k-mesh, 15 steps) on 16 vCPUs, summing to 64 s.", "r²SCAN+rVV10 single point with band energies, 2 runs (48 atoms, 3×3×3 k-mesh): 8 s (bands at 31 k-points) and 14 s (bands at 106 k-points) on 16 vCPUs (AMD EPYC).", "Together these used 40 vCPU-minutes."]}}